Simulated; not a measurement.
{"film": "amorphous InGaZnO₄", "defect": "one added H", "method": "Plane-wave PAW DFT in VASP 6.6.1, with the potentials In_d, Ga_d_GW, Zn, O and H, at 450 eV, in a periodic amorphous cell of about 72 metal atoms, made self-consistent at the one k-point (¼, ¼, ¼). Each run begins with a rough one in PBEsol, which in a charged cell gives a BRMIX warning, as it starts from neutral atoms. Every run is a single point at a structure that r²SCAN relaxed in our DFT code, in a cell that a learned potential had quenched. A defect's structure is a minimum from a search about one site. It needn't be the lowest there, nor its charge the stable one. The cell has one defect for about 100 O, and a uniform background cancels any charge. Its O are matched to the perfect film's by the least movement, which also names any vacant site, and a distance from the defect is from the nearest of that site and its H. r²SCAN and LAK are meta-GGAs, and HSE06 is a screened hybrid. A shift is a core electron's binding energy, as XPS sees it, less its element's mean in the perfect cell. An initial-state shift has no hole, and is that of the depth of r²SCAN's 1s level, for the metals too. A shift with the hole comes from the cost in total energy of taking an electron from one atom's O 1s, In 3d, Ga 2p or Zn 2p shell and out of the cell, while the valence electrons relax, without spin, and the atoms and the other core electrons are held. That cost less the 1s level's depth is set against its mean over eight O, or two atoms of that metal, drawn at random from the perfect cell, and the difference is added to the initial-state shift. A defect's cell is aligned with the perfect one on the levels of the half of the atoms that lie furthest from the defect. The atoms described are any hydroxyl's O, the nearest metal to any H on metal and, where electrons are trapped, the nearby metal or pair of metals whose spheres gain most s electrons in r²SCAN. Beside an H, those must also match the metals that hold the electrons in our DFT code. If that leaves no O or no metal, the most changed one is added, which is that within 4 Å whose 1s level the defect moves most, up or down. In, Ga and Zn count as bonded to O within 2.65, 2.35 and 2.5 Å, and to H within 2.45, 2.2 and 2.25, and H to O within 1.3.", "film's_making": "The film is modelled by 8 cubic, periodic and stoichiometric cells of 168 atoms, with no surface and no hydrogen of their own. A learned potential cooled each from a melt, at 10 K/ps from 1,900 to 700 K, at no pressure. r²SCAN relaxed the cells to zero pressure, though a cube keeps a shear stress of about 1 GPa, and aged them: it put a vacancy (neutral, and +2) or a proton at each O, or a hydride beside each metal atom, relaxed, undid that and relaxed again, and kept any form that was over 0.04 eV lower with no O–O or metal–metal bond. A wider search can still find lower ones. A sputtered or ALD film isn't made so, and its structure may differ.", "known_errors": "An initial-state shift can have the wrong sign beside a defect: in our first 450 or so defects, r²SCAN's hole added 0.4 to 1.0 eV at a hydroxyl, and took 0.3 to 1.0 eV from a metal with trapped electrons, 0.2 ± 0.1 from a hydride's metal and 0.1 ± 0.2 from an O beside a vacancy. Beside a charged defect that was alone, with no free carriers, the shifts would be roughly 0.2 eV higher for each positive charge and lower for each negative one, which can be 100% of them, and that isn't added. The few drawn atoms leave the zero of the shifts with a hole unsure by about 0.04 eV, or 8% of a shift of 0.5 eV. In five defects' cells, a cutoff of 600 eV or four k-points moved r²SCAN's shifts by at most 0.01 eV, or 2% of their mean size. Between gases, such shifts were within about 5% of those of PySCF with all electrons, though each metal had only two or three gases. No larger cell was tried, and no second code has repeated a film.", "lab_check": "Against hydroxyls' measured O 1s shifts in eight crystalline hydroxides and oxyhydroxides, r²SCAN's were 14% (0.16 eV) off on average, mostly too small, which passes our bar of 25%. LAK's and HSE06's were 12% off. In amorphous InGaZnO₄, ZnGa₂O₄ and ZnAl₂O₄, seven separations of O 1s from a metal's line, less the same in that metal's own oxide, were 92% (0.23 eV) off in r²SCAN, which misses that bar, though the sources themselves scatter by 0.1 to 0.3 eV. The shifts of metal–metal bonds in GaSe and InSe had the right sign and were 33% too small, but are too few for a test. No shift at a vacancy or a hydride was checked.", "series": "XPS shifts: added H atoms in amorphous InGaZnO₄", "cell": {"name": "cell 2, site 148", "atoms_with_no_defect": "In24 Ga24 Zn24 O96", "side_Å": 12.93, "film's_density_g/cm³": 5.84}, "charge": "−1", "hydrogen_is": "H on metal", "atoms_within_4_Å_of_the_defect_or_described_below,_by_their_numbers_in_this_cell,_xyz_in_Å": "H 168: 0.00 0.00 0.00; Zn 50: -1.36 -0.88 0.64; In 20: -0.75 1.96 0.11; O 130: -2.05 0.70 1.47; O 78: -1.27 -2.38 -0.70; O 126: -1.31 1.57 -1.94; Zn 64: -0.61 -1.58 -2.35; O 75: 1.08 2.51 -1.00; O 148: 1.36 -2.07 -1.65; Ga 33: 0.50 1.46 -2.57; O 107: 2.56 0.98 1.27; O 104: -0.89 -2.38 1.88; O 154: 0.19 2.46 2.07; In 5: 0.58 -3.18 0.04; Zn 53: 2.91 -0.93 1.39; In 4: 2.97 1.54 -0.68; In 12: -0.90 0.95 3.21; O 120: 2.33 0.74 -2.64; O 149: 0.65 -0.47 3.51; O 115: 1.84 -2.65 1.63; O 135: -0.21 0.00 -3.61; O 93: 3.53 -0.67 -0.59; Ga 24: 2.81 -1.07 -2.35; Ga 28: 0.50 -2.23 3.09; Ga 29: 2.00 2.27 2.44; O 147: -2.51 -1.03 -2.80", "about_this_form": ["This form came from a search for H on metal, which usually isn't the lowest at this charge: in r²SCAN a hydroxyl beside a metal–metal bond is often lower.", "The film doesn't go back once this defect is undone, so its changes include a lasting rearrangement."], "atoms": [{"line": "O 1s of atom 115", "is": "the most changed O within 4 Å", "neighbours_(and_how_many_O_each_metal_has)": "Ga at 2.03 Å (4 O), Zn at 2.04 Å (4 O), In at 2.09 Å (6 O), Zn at 2.11 Å (4 O)", "from_the_defect_Å": 3.61, "in_the_perfect_film": "Zn at 2.03 Å (4 O), Ga at 2.05 Å (4 O), Zn at 2.07 Å (4 O), In at 2.12 Å (6 O)", "moved_from_there_Å": 0.04, "initial-state_shift_in_r²SCAN_eV": 0.85, "of_which_the_change_from_the_perfect_film_eV": 0.21, "shift_with_the_hole_eV": {"r²SCAN": 0.81, "LAK": 0.84, "HSE06": 0.85}}, {"line": "Zn 2p of atom 50", "is": "the nearest metal to an H on metal", "neighbours": "O at 1.92, 2.00 and 2.01 Å; H at 1.75 Å; nearest metal In at 2.96 Å", "from_the_defect_Å": 1.75, "in_the_perfect_film": "O at 1.87, 1.99, 2.12 and 2.19 Å; nearest metal In at 3.10 Å", "moved_from_there_Å": 0.69, "initial-state_shift_in_r²SCAN_eV": 0.58, "of_which_the_change_from_the_perfect_film_eV": 0.33, "shift_with_the_hole_eV": {"r²SCAN": 0.17, "LAK": 0.17, "HSE06": 0.16}}], "other_atoms_within_4_Å": {"columns": "the atom (and its neighbours), its distance from the defect in Å, its initial-state shift in r²SCAN, and the change in that from the perfect film, in eV", "rows": ["In 20 (5 O and 1 H, was 5 O) 2.10 -0.20 0.13", "O 130 (In3Zn) 2.62 -0.42 -0.02", "O 78 (In2Zn2) 2.78 0.30 0.10", "O 126 (InGa2, was InGaZn) 2.82 -0.73 -0.06", "Zn 64 (5 O, was 6 O) 2.90 -0.10 0.39", "O 75 (In2GaZn) 2.91 -0.08 0.20", "O 148 (In2GaZn) 2.98 0.12 0.09", "Ga 33 (5 O) 3.00 -0.18 0.15", "O 107 (InGaZn) 3.02 -0.54 -0.12", "O 104 (In2GaZn) 3.16 0.04 0.17", "O 154 (In2GaZn) 3.22 0.16 -0.03", "In 5 (6 O) 3.23 0.47 0.09", "Zn 53 (4 O) 3.35 0.14 0.06", "In 4 (5 O) 3.42 -0.18 -0.01", "In 12 (6 O) 3.47 -0.19 0.07", "O 120 (In2Ga2) 3.60 0.51 -0.06", "O 149 (In2Ga) 3.60 -0.07 0.08", "O 135 (Ga2Zn2) 3.62 0.05 0.12", "O 93 (In2GaZn) 3.64 0.31 0.00", "Ga 24 (5 O) 3.82 0.39 -0.02", "Ga 28 (4 O) 3.84 0.21 0.12", "Ga 29 (4 O) 3.89 -0.48 -0.04", "O 147 (Ga3Zn) 3.90 0.17 -0.18"]}, "initial-state_shifts_in_r²SCAN_of_the_cell's_96_O": {"mean_change_from_the_perfect_film_of_the_14_within_4_Å_eV": 0.03, "greatest_eV": {"here": 0.85, "at_the_same_sites_in_the_perfect_film": 0.64}, "number_over_+0.8_eV": {"here": 1, "at_the_same_sites_in_the_perfect_film": 0}}, "rough_addition_to_the_shifts_beside_the_defect_if_it_were_alone,_with_no_background_or_free_carriers,_as_a_point_charge_in_the_film's_calculated_static_permittivity_eV": -0.2, "mean_seconds_for_one_hole_on_16_vCPUs,_with_the_last_two_starting_from_r²SCAN's_orbitals": {"the start in PBEsol": 256, "r²SCAN": 368, "LAK": 490, "HSE06": 2490}, "run_times": ["r²SCAN ground state, with core levels and field gradients, in VASP, 2 runs (168 to 169 atoms): 530 to 1,333 s each on 16 vCPUs (AMD EPYC, Intel Xeon).", "single points with a core hole in r²SCAN, then LAK, then HSE06, in VASP, 2 runs (169 atoms): 3,246 to 3,961 s each on 16 vCPUs (Intel Xeon).", "LAK ground state, with core levels and field gradients, in VASP (169 atoms): 956 s on 16 vCPUs (AMD EPYC).", "HSE06 ground state, with core levels and field gradients, in VASP (169 atoms): 3,102 s on 16 vCPUs (AMD EPYC)."]}